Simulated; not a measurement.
{"formula": "BaBr2", "space_group": "Pnma", "property": "relaxed structure and ground state", "method": {"name": "revPBE", "program": "dft", "in_general": "The crystal is relaxed with density functional theory in a plane-wave PAW code, using revPBE, a GGA functional, with spin. DFT starts from a learned potential's guess (PET-MAD or PET-OMat) where that lies near the starting structure, and from the starting structure too where the guess goes far. A few collinear magnetic orders are tried wherever a moment survives, and the relaxation keeps the starting symmetry unless such an order lowers it. All this is at 0 K, for perfectly ordered crystals, without zero-point energy, spin–orbit coupling, a Hubbard U or long-range dispersion forces."}, "structure": {"cell": {"a": 8.493, "b": 5.226, "c": 10.324}, "sites": [["Ba", "4c", 0.2412, 0.25, 0.0981], ["Br", "4c", 0.0062, 0.25, 0.8431], ["Br", "4c", 0.1391, 0.25, 0.4159]], "relaxed_in": "revPBE", "starting_structure": "a measured one from the Crystallography Open Database", "before_relaxation": {"space_group": "Pnma", "cell": {"a": 8.276, "b": 4.956, "c": 9.919}, "sites": [["Ba", "4c", 0.2447, 0.25, 0.1149], ["Br", "4c", 0.0284, 0.25, 0.8401], ["Br", "4c", 0.1422, 0.25, 0.4272]]}}, "values": {"volume_Å3_per_atom": 38.18, "density_g_per_cm3": 4.31, "formation_energy_eV_per_atom": -2.206, "band_gap_eV": 4.61, "least_direct_gap_eV": 4.61, "magnetic_order": "none"}, "measured": ["Measured at an unlisted temperature: a = 8.276 Å, b = 4.956 Å and c = 9.919 Å (Brackett et al., Journal of Physical Chemistry 67, 2132, 1963; COD 1527183). The relaxed volume is 12.6% larger. In the measured cell, the relaxed fractional coordinates put every atom within 0.19 Å of its measured place."], "notes_on_the_results": {"notes": ["Relaxed BaBr₂: space group Pnma, 12 atoms in the primitive cell, 38.18 Å³ per atom, 4.31 g/cm³", "Neighbours: Ba has 9 Br (7 at 3.30 to 3.41 and 2 at 4.22 Å). Br1 has 5 Ba (1 at 3.30, 2 at 3.41 and 2 at 4.22 Å). Br2 has 4 Ba (3 at 3.38 and 1 at 3.39 Å).", "Formation energy: −2.206 eV per atom, from bcc Ba (space group Im-3m) and solid Br₂ (space group Cmce).", "Magnetism: no moments survive from a start with parallel spins.", "Band gap (revPBE): 4.61 eV, direct, at Γ."]}, "run_times": {"this_calculation": ["revPBE single point (12 atoms, 24 k-points, spin-polarised): 10 s on 4 vCPUs (AMD EPYC).", "revPBE relaxation, 2 runs (12 atoms, 24 k-points): 13 s (5 steps) and 18 s (7 steps) on 4 vCPUs (AMD EPYC).", "revPBE relaxation (12 atoms, 90 k-points, 2 steps): 4 s on 16 vCPUs (AMD EPYC).", "revPBE single point with band energies, 2 runs (12 atoms, 24 k-points): 4 s (bands at 4 k-points) and 17 s (bands at 58 k-points) on 4 vCPUs (AMD EPYC).", "Together these used 5.2 vCPU-minutes."]}}